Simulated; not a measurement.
{"formula": "Hf3RhPd2Al3", "space_group": "P-62m", "property": "orbital make-up of the electronic states", "method": {"name": "r²SCAN, with Löwdin's projections of the states", "program": "our DFT code", "known_error": "In our tests on 61 crystals, our DFT code and VASP agreed within 0.05 eV on a centre and 1 point on a share nine times in ten, but another choice of orbitals often changes a share by 10 to 60% of itself, and typically moves a centre by 0.1 eV, or by 0.3 for an early metal's d and 0.7 for a metal's p."}, "notes": ["Our DFT code projects the states on free atoms' orbitals, made orthogonal by Löwdin's method, and our own script averages over energy, so counts and shares are approximate.", "A shell's centre is the mean energy of the middle 80% of its filled states, over all its element's atoms, and its marks are the means around their 10% and 90% points. Its count includes its share of the bonds, so a formally empty shell has one too.", "Energies are from the Fermi level, and states are counted down to −12 eV, or −17 for Hf 5d and Al 3p. A shell may have gaps between its marks, so its centre is a mean and needn't be a level. Weight in a distant band can pull a mark far out, and the centre too.", "Densities of states are of both spins, and are converged to about 5%, except beside narrow peaks and in dips. Those at the Fermi level are averaged over about 0.1 eV, so beside a steep edge they take in its tail.", "The rest of the states lies in shells that aren't named, such as most elements' outer s, or in no orbital, as between the atoms. Most metals' empty p shells aren't projected on, so their neighbours' counts and shares take in part of that weight.", "These states are calculated without spin–orbit coupling, which would split Hf 5d."], "structure": {"cell": {"a": 6.56, "c": 4.153}, "sites": [["Hf", "3f", 0.4142, 0, 0], ["Rh", "1a", 0, 0, 0], ["Pd", "2d", "1/3", "2/3", 0.5], ["Al", "3g", 0.7583, 0, 0.5]], "relaxed_in": "r²SCAN", "starting_structure": "a calculated one from the Alexandria database"}, "values": {"filled_shells": {"Hf 5d": {"electrons_per_atom": 2.9, "centre_eV": -2.32, "lower_mark_eV": -5.4, "upper_mark_eV": -0.3}, "Rh 4d": {"electrons_per_atom": 8.4, "centre_eV": -3.22, "lower_mark_eV": -4.9, "upper_mark_eV": -1.7}, "Pd 4d": {"electrons_per_atom": 9.2, "centre_eV": -4.14, "lower_mark_eV": -5.2, "upper_mark_eV": -2.7}, "Al 3p": {"electrons_per_atom": 2.3, "centre_eV": -3.25, "lower_mark_eV": -6.5, "upper_mark_eV": -0.5}}, "states_at_the_fermi_level_per_eV_per_atom": 0.59, "mean_states_per_eV_per_atom_in_ranges_from_the_fermi_level": {"−1.5 to 0 eV": 0.63, "−0.3 to 0 eV": 0.64, "0 to 0.3 eV": 0.63, "0 to 1.5 eV": 0.49}, "shares_at_the_fermi_level_percent": {"Hf 5d": 50, "Al 3p": 23, "Pd 4d": 8, "Rh 4d": 8, "the rest": 10}, "states_at_the_fermi_level_per_eV_per_atom_of_its_element": {"Hf 5d": 0.87, "Rh 4d": 0.44, "Pd 4d": 0.22, "Al 3p": 0.41}}, "ground_state": {"method": "r²SCAN", "program": "our DFT code", "energy_above_hull_meV_per_atom": 21, "magnetic_order": "none"}, "notes_on_the_results": {"notes": ["Within 1.5 eV of the Fermi level the density of states, per eV and atom and averaged over about 0.1 eV, is highest (0.96) at −0.80 eV. It stays above half of that from −1.13 to +0.47 eV. Within 1.5 eV of the Fermi level it is lowest (0.27) at +0.70 eV."]}, "run_times": {"this_property": ["Our DFT code, r²SCAN single point with density of states (9 atoms, 324 k-points, 2,304-point k-mesh for the density of states): 27 s on 16 vCPUs (Intel Xeon)."]}}